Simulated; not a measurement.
{"formula": "V7Cr", "space_group": "I4/mmm", "property": "surface energy and work function", "of": {"face": "(1 0 1)", "termination": "half a plane of V, with V at 0.48 Å, V at 0.98 Å, V at 1.49 Å and Cr at 1.97 Å beneath it as cut"}, "method": {"name": "r²SCAN on a slab", "program": "dft"}, "notes": ["The cut leaves half of one plane on each side, and a face that ends in a whole plane can have very different values.", "The cut breaks 60.7 V–V (2.54 to 2.96 Å) and 15.2 V–Cr (2.54 to 2.96 Å) bonds per nm², for the two new faces together.", "The slab is bare and stoichiometric. A learned potential (PET-OMat) chose its cut and starting positions, from which r²SCAN relaxed it.", "The remaining notes are on the crystal's structure and ground state.", "r²SCAN puts the magnetic metals Cr, Fe and Co too low in energy beside many of their compounds, so one that has been made can seem unstable, most of all where that element is among its competing phases."], "caution": "Some of these results are doubtful; see the notes after them.", "values": {"surface_energy_J_per_m2": null, "work_function_eV": null}, "structure": {"cell": {"a": 4.186, "c": 11.874}, "sites": [["V", "2a", 0, 0, 0], ["V", "4e", 0, 0, 0.2489], ["V", "8g", 0, 0.5, 0.1218], ["Cr", "2b", 0, 0, 0.5]], "relaxed_in": "r²SCAN", "starting_structure": "a calculated one from the Alexandria database", "slab": {"atoms": 48, "thickness_A": 11.8, "surface_cell": {"a": 6.63, "b": 8.37, "gamma": 71.6}}}, "ground_state": {"method": "r²SCAN", "program": "dft", "energy_above_hull_meV_per_atom": 17, "magnetic_order": "antiferromagnetic", "kind_of_order_is_decided_in_this_method": false}, "notes_on_the_results": {"notes": ["Those differ slightly, which adds to the error of any difference between the runs, and can by itself fail a check.", "The slab, or the cell that it's set against, may not have kept the crystal's state of spins and orbitals. So its figures are unreliable, and none is given as a value.", "The remaining notes are on the crystal's structure and ground state.", "The magnetic order is undecided, since the lowest states are too close to rank with confidence. DFT often gives a metal weak moments that the real one lacks, so this one's may not be real."], "on_the_method": {"known_error": "None applies, since it gives no value."}}, "run_times": {"this_property": ["The learned potential PET-OMat, first guess at the structure, which DFT may not use (8 atoms): 8 s on 4 vCPUs (Intel Xeon).", "The learned potential PET-OMat, screening and relaxations of candidate slabs, 4 runs (at most 96 atoms): from 25 s (1 face) to 1.9 min (14 faces) on 16 vCPUs (AMD EPYC), summing to 3.7 min.", "r²SCAN relaxation in a fixed cell, 2 runs (spin-polarised, cell with vacuum): 63 s (16 atoms, 81 k-points, 6 steps) and 46 min (48 atoms, 30 k-points, 19 steps) on 16 vCPUs (Intel Xeon).", "r²SCAN single point, 8 runs (spin-polarised): from 51 s (16 atoms, 169 k-points, cell with vacuum) to 11 min (48 atoms, 63 k-points, cell with vacuum) on 16 vCPUs (Intel Xeon), summing to 31 min.", "r²SCAN relaxation in a fixed cell, with its SCF unconverged, 2 runs (spin-polarised, cell with vacuum): 14 min (24 atoms, 81 k-points) and 20 min (32 atoms, 49 k-points) on 16 vCPUs (Intel Xeon).", "r²SCAN relaxation in a fixed cell, 2 runs (spin-polarised, cell with vacuum): 64 min (24 atoms, 81 k-points, 6 steps) and 89 min (32 atoms, 49 k-points, 7 steps) on 32 vCPUs (Intel Xeon).", "Together these used 112 vCPU-hours.", "These runs were for 4 cuts of its faces together."]}}